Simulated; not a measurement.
{"formula": "K2LiMoCl6", "space_group": "R-3m", "property": "Bader charges", "method": {"name": "r²SCAN+U+rVV10 (U = 2.7 eV on Mo), with Bader's analysis of the density", "program": "our DFT code", "known_error": "In our tests on over 100 crystals, our DFT code's and VASP's mean charges of an element differed by 0.01 e in the median, and by about 0.3 e at most, in perchlorates, where our DFT code's match a calculation with all the electrons."}, "notes": ["A Bader charge is not an oxidation state: in a salt it's usually smaller, and in an alloy it also counts how the atoms share the space.", "Our own script averages the atoms' charges, and gives any maximum of the density on a bond between two like atoms of a non-metal or metalloid to those atoms.", "The remaining notes are on the crystal's structure and ground state.", "r²SCAN+U+rVV10 can choose the wrong magnetic order, or give one to a crystal that really has none."], "caution": "The crystal's structure or ground state is in some doubt; see the notes after the results.", "values": {"mean_charges_e": {"K": 0.9, "Li": 0.91, "Mo": 1.73, "Cl": -0.74}, "mean_basin_volumes_Å3": {"K": 22.6, "Li": 3.4, "Mo": 13.6, "Cl": 30.5}}, "structure": {"cell": {"a": 6.952, "c": 35.108}, "sites": [["K", "6c", 0, 0, 0.1264], ["K", "6c", 0, 0, 0.293], ["Li", "6c", 0, 0, 0.4136], ["Mo", "3a", 0, 0, 0], ["Mo", "3b", 0, 0, 0.5], ["Cl", "18h", 0.1652, 0.8348, 0.4587], ["Cl", "18h", 0.1652, 0.8348, 0.0407]], "relaxed_in": "r²SCAN+U+rVV10 (U = 2.7 eV on Mo)", "starting_structure": "a calculated one from the Alexandria database"}, "ground_state": {"method": "r²SCAN+U+rVV10", "program": "our DFT code", "energy_above_hull_meV_per_atom": 14, "magnetic_order": "antiferromagnetic"}, "notes_on_the_results": {"notes": ["The remaining notes are on the crystal's structure and ground state.", "The gap in r²SCAN+U+rVV10 may be too narrow, but a U on Mo or W can also open a gap in a crystal that is really a metal."]}, "run_times": {"this_property": ["Our DFT code, r²SCAN+U+rVV10 single point with Bader charges (40 atoms, 64 k-points, spin-polarised): 95 s on 16 vCPUs (Intel Xeon)."]}}